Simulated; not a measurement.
{"formula": "C12H8MnN10", "space_group": "P-1", "property": "lattice thermal conductivity", "of": {"temperature_K": 300}, "method": {"name": "the phonons' Boltzmann equation with three-phonon, four-phonon and isotope scattering but none by spins, and wave-like tunnelling between branches, on forces from r²SCAN+rVV10", "program": "The DFT code, phono3py 4.13 and FourPhonon 1.3, with our own scripts for the force constants", "known_error": "In our tests near 300 K, some in PBEsol, crystals that were too anharmonic for this method or had imaginary modes came out at 0.3 to 4 times the measured value."}, "notes": ["The forces are those of the antiferromagnetic state that was calculated, at 0 K. Heat that the spins carry is left out, and so is their scattering of phonons. That scattering would lower the lattice's part, above all where the spins are disordered. In our test at 300 K, MnF₂, MnO and MnTe, and NiO and Fe₂O₃ with a U, came out at 0.7 to 1.4 times their measured conductivities, but Cr₂O₃ at 3.4 times.", "An element's sites are numbered in the order in which the structure lists them.", "Wavevectors q are in the reciprocal axes of the conventional cell.", "The remaining notes are on the crystal's structure and ground state.", "Without a U, the gap in r²SCAN+rVV10 of a compound with moments on an open d shell can be several times too narrow.", "r²SCAN+rVV10 can choose the wrong magnetic order, or give one to a crystal that really has none."], "caution": "Some of these results are doubtful; see the notes after them.", "values": {"conductivity_W_per_m_K": null}, "structure": {"cell": {"a": 6.256, "b": 7.236, "c": 8.351, "alpha": 86.47, "beta": 68.04, "gamma": 88.79}, "sites": [["Mn", "1a", 0, 0, 0], ["C", "2i", 0.0839, 0.7362, 0.5376], ["C", "2i", 0.1158, 0.2818, 0.4974], ["C", "2i", 0.2373, 0.8937, 0.2628], ["C", "2i", 0.2685, 0.826, 0.4123], ["C", "2i", 0.3015, 0.3707, 0.9254], ["C", "2i", 0.3462, 0.6806, 0.85], ["N", "2i", 0.0406, 0.8742, 0.2389], ["N", "2i", 0.1377, 0.2152, 0.642], ["N", "2i", 0.2169, 0.2329, 1.0017], ["N", "2i", 0.3022, 0.8391, 0.8501], ["N", "2i", 0.415, 0.5115, 0.8333], ["H", "2i", 0.0892, 0.6818, 0.6597], ["H", "2i", 0.2656, 0.3543, 0.4057], ["H", "2i", 0.3725, 0.9685, 0.1591], ["H", "2i", 0.4329, 0.8446, 0.4252]], "relaxed_in": "r²SCAN+rVV10", "starting_structure": "a measured one from the Crystallography Open Database"}, "ground_state": {"method": "r²SCAN+rVV10", "program": "dft", "energy_above_hull_meV_per_atom": 323, "magnetic_order": "antiferromagnetic"}, "notes_on_the_results": {"notes": ["The conductivity isn't settled, since the calculation gives its phonons a mean width of 58.1% of their frequencies, counting none as over 100%, which is too wide for the method, whose limit is 8%. That width may be the method's error, since the crystal has stiff bonds, with phonons up to 3200 cm⁻¹, and where such bonds swing, as in a molecular ion, this method can overstate four-phonon scattering. Without four-phonon scattering, whose calculated rates are unsure once they are so high, the mean width would be 7.6%. The fitted force constants give no imaginary phonon.", "Much of the heat would pass by tunnelling between modes, which this method overestimates in a crystal of weakly bound layers, chains or molecules. The solution itself came to 3.15 W/(m K), as a mean over directions. That and the figures below may be far off, and count as no values. In our tests, crystals that were too anharmonic mostly came out at 0.4 to 0.9 times their measured conductivities, but CuI at 4 times. The force constants were fitted to the forces in 70 randomly displaced supercells, with Born charges found by perturbation theory with PBEsol+U, on the crystal as relaxed in that, with a U of 3.9 eV on Mn.", "By direction, the solution came to 3.33 W/(m K) along a, 2.77 along b and 2.97 along c, and its principal values are 1.15, 3.09 and 5.22. The lowest lies 39° from b. The lowest isn't settled, since much of it is tunnelling between modes, which this method overestimates across weakly bound layers or chains. The middle principal value, 3.09, may be too high, since 99% of it is tunnelling between modes, which this method overestimates across weakly bound chains or molecules.", "The heat capacity is 1.68 MJ/(m³ K). In displacements as large as classical thermal motion's, the cubic forces are 14% of the harmonic ones. The strongest bonds set that figure, which says little of a loosely held atom. Over all the modes, most of which carry little heat, the phonons' widths are on average 58.1% of their frequencies, and would be 7.6% without four-phonon scattering. Four-phonon collisions make 73% of the scattering of those that carry the heat.", "Half of the heat is carried by phonons below 67 cm⁻¹, and nine tenths below 269, in a spectrum that reaches 3200 and whose widest gap runs from 2289 to 3165. Half is carried by free paths of over 0.21 nm, in modes that hold 3.2% of the heat capacity. Half is carried by phonons that are faster than 1.3 km/s, and half by those that live longer than 0.17 ps. These medians follow whichever modes still carry the heat, so more scattering can raise them.", "By frequency, in steps of 100 cm⁻¹ from zero, the shares of the heat are 59, 18, 15, 2, 0 and 1%, with 5% above 600. By branch, counted from the lowest at each wavevector, the first 6 carry 14, 13, 14, 4, 3 and 4%, and the other 87 together 48%.", "These are the 8 modes with the largest shares of the heat on this mesh of 175 wavevectors, each with its number of equivalent wavevectors, its frequency, speed and lifetime, and their joint share: branch 3 at q = (1/7, 0, 1/5), ×2, 31 cm⁻¹, 2.8 km/s, 0.52 ps, 4.2%; branch 3 at q = (0, 0, 1/5), ×2, 29 cm⁻¹, 3.5 km/s, 0.28 ps, 3.6%; branch 2 at q = (1/7, 0, 0), ×2, 14 cm⁻¹, 1.7 km/s, 1.1 ps, 3.4%; branch 1 at q = (0, 0, 1/5), ×2, 12 cm⁻¹, 1.3 km/s, 1.7 ps, 3.1%; branch 1 at q = (1/7, 0, 0), ×2, 11 cm⁻¹, 1.5 km/s, 1.3 ps, 2.9%; branch 3 at q = (2/7, −2/5, 1/5), ×2, 47 cm⁻¹, 1.7 km/s, 1.1 ps, 2.0%; branch 1 at q = (1/7, 0, 1/5), ×2, 11 cm⁻¹, 2.0 km/s, 0.46 ps, 2.0%; branch 4 at q = (1/7, −1/5, 1/5), ×2, 46 cm⁻¹, 3.4 km/s, 0.14 ps, 1.5%. The modes nearest Γ also stand for the longer waves that the mesh misses, so their shares, and those of the lowest frequencies, depend on the mesh. The four-phonon rates are sampled at random, so the lifetime and share of a mode that is scattered mostly that way can be far off.", "It would be 7% higher without four-phonon scattering, the same with one isotope of each element, and the same by relaxation times, which treat every collision as resisting the flow. Tunnelling between modes gives 99% of it, or 3.1 W/(m K), which is left out of the shares of the heat above. In grains of 100 nm, whose walls scatter every phonon, it is 3.15 W/(m K), or 100% as much. That includes 3.1 W/(m K) of tunnelling, which was calculated again with the walls' scattering added to the modes' widths. Of the heat in those grains, tunnelling aside, half is carried below 67 cm⁻¹ and nine tenths below 269, and the lowest three branches carry 41%. Tunnelling isn't calculated again for the mean values without four-phonon scattering and with one isotope of each element, but is held at 3.1 W/(m K).", "By the fitted force constants, the lowest optical mode at Γ is 43 cm⁻¹, with 77% of its kinetic energy on N (68% on N5) and 17% on C; and the lowest mode of the waves that double the cell, at q = (0, 1/2, 1/2), is 15 cm⁻¹, with 62% of its kinetic energy on N (45% on N5) and 36% on C (12% on C5). Under 40 cm⁻¹ the fit can be off by tens of cm⁻¹, and can hide a weak instability. A mode can be low because its atoms are heavy, so these shares needn't show which atom is held most loosely.", "At 300 K its phonons are strongly damped. Heat then also shifts their frequencies, which is left out, and can change the value by a third or more. The widths and the four-phonon share may be too high, and the conductivity too low, since the crystal has stiff bonds, with phonons up to 3200 cm⁻¹, and where such bonds swing, as in a molecular ion, this method can overstate four-phonon scattering. Hydrogen's zero-point motion is large, and its effect on the force constants is left out. In our test, r²SCAN gave LiH 1.5 times its measured conductivity, and NaH 3 times a pressed pellet's.", "In its harmonic spectrum, by frozen waves, a mode at Γ or on the zone's boundary is too soft, beside the calculation's noise, to be sure of its frequency or that it's real.", "The remaining notes are on the crystal's structure and ground state.", "The crystal's relaxation moved far from the starting structure.", "Its volume ends 10% smaller and its cell's c ends 8% shorter than in the measured structure from which it began. The calculation leaves out thermal and zero-point expansion."]}, "run_times": {"this_property": ["Drawing of randomly displaced supercells: 15 s on 4 vCPUs (AMD EPYC).", "r²SCAN+rVV10 single point, 74 runs (spin-polarised): from 22 s (186 atoms, 3 k-points) to 3.3 min (310 atoms, 2×2×2 k-mesh) on 16 vCPUs (AMD EPYC), summing to 72 min.", "PBEsol+U single point (62 atoms, 18 k-points, spin-polarised): 13 s on 16 vCPUs (AMD EPYC).", "PBEsol+U relaxation, 3 runs (62 atoms, spin-polarised): from 24 s (16 k-points, 2 steps) to 90 s (18 k-points, 22 steps) on 16 vCPUs (AMD EPYC), summing to 2.7 min.", "PBEsol+U single point with band energies, 2 runs (62 atoms, 64 k-points, spin-polarised): 84 s (bands at 70 k-points) and 92 s (bands at 45 k-points) on 16 vCPUs (AMD EPYC).", "PBEsol+U DFPT permittivity and Born charges with their ground state (62 atoms, 24 k-points, further k-points of its own for the field's response, spin-polarised): 93 s on 16 vCPUs (AMD EPYC).", "phono3py and FourPhonon, phonon Boltzmann transport with three-phonon scattering and randomly sampled four-phonon processes, after a fit of force constants to given forces (31 atoms, 175 three-phonon q-points): 33 min on 32 vCPUs (AMD EPYC).", "Together these used 39 vCPU-hours."]}}